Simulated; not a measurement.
{"formula": "MgCrTiS4", "space_group": "Imma", "property": "Bader charges", "method": {"name": "r²SCAN, with Bader's analysis of the density", "program": "our DFT code", "known_error": "In our tests on over 100 crystals, our DFT code's and VASP's mean charges of an element differed by 0.01 e in the median, and by about 0.3 e at most, in perchlorates, where our DFT code's match a calculation with all the electrons."}, "notes": ["A Bader charge is not an oxidation state: in a salt it's usually smaller, and in an alloy it also counts how the atoms share the space.", "Our own script averages the atoms' charges, and gives any maximum of the density on a bond between two like atoms of a non-metal or metalloid to those atoms.", "Electrons between the atoms, as in an electride, count as an atom's unless the density has a maximum there.", "The remaining notes are on the crystal's structure and ground state.", "Without a U, r²SCAN can turn an insulating sulfide or selenide with moments into a metal, as r²SCAN did GaV₄S₈ in our tests, though most such metals had no gap in HSE06 either.", "r²SCAN can give a metal moments that are too large, or that the real one lacks, and can choose the wrong order."], "values": {"mean_charges_e": {"Mg": 1.67, "Cr": 1.43, "Ti": 1.76, "S": -1.21}, "mean_basin_volumes_Å3": {"Mg": 6.4, "Cr": 10.0, "Ti": 9.7, "S": 27.5}}, "structure": {"cell": {"a": 7.221, "b": 7.317, "c": 10.313}, "sites": [["Mg", "4e", 0, 0.25, 0.6261], ["Cr", "4a", 0, 0, 0], ["Ti", "4c", 0.25, 0.25, 0.25], ["S", "8h", 0, 0.0175, 0.2363], ["S", "8i", 0.2245, 0.25, 0.0089]], "relaxed_in": "r²SCAN", "starting_structure": "a calculated one from the Materials Project"}, "ground_state": {"method": "r²SCAN", "program": "our DFT code", "energy_above_hull_meV_per_atom": 48, "magnetic_order": "ferromagnetic"}, "run_times": {"this_property": ["Our DFT code, r²SCAN single point with Bader charges (14 atoms, 384 k-points, spin-polarised): 43 s on 16 vCPUs (AMD EPYC)."]}}